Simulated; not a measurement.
{"formula": "ZrIn2Al", "space_group": "P4/mmm", "property": "plasma frequency and Fermi velocity", "method": {"name": "r²SCAN", "program": "The DFT code and BoltzTraP2 26.3.1", "known_error": "In our tests on 28 metals, its plasma frequencies missed the measured ones by 13% in the median and were mostly too high, most of all in the magnets Fe and FeSn, at 1.7 and 2.6 times the measured."}, "notes": ["BoltzTraP2 interpolated the bands from 231 irreducible k-points. The sums over the Fermi surface are at 300 K, without spin–orbit coupling. The plasma frequency is Drude's, unscreened. All electrons are taken to have one mean free path λ, which isn't calculated. Correlations that make electrons heavier are left out."], "structure": {"cell": {"a": 4.253, "c": 4.547}, "sites": [["Zr", "1a", 0, 0, 0], ["In", "2e", 0, 0.5, 0.5], ["Al", "1c", 0.5, 0.5, 0]], "relaxed_in": "r²SCAN", "starting_structure": "a calculated one from the Alexandria database"}, "values": {"plasma_frequency_eV": 5.68, "rms_fermi_velocity_1e5_m_per_s": 7.34, "resistivity_times_mean_free_path_1e-16_ohm_m2": 12.6, "lowest_plasma_frequency_eV": 5.23, "highest_plasma_frequency_eV": 5.89, "resistivity_times_mean_free_path_along_best_axis_1e-16_ohm_m2": 12.6, "resistivity_times_mean_free_path_along_worst_axis_1e-16_ohm_m2": 12.7}, "ground_state": {"method": "r²SCAN", "program": "dft", "energy_above_hull_meV_per_atom": 112, "magnetic_order": "none"}, "notes_on_the_results": {"notes": ["The plasma frequency is 5.89 eV in the ab plane and 5.23 along c, with a root mean square of 5.68. On their own k-mesh, these sums have 0.47 states per eV and atom at the Fermi level.", "The resistivity times λ is 12.6 × 10⁻¹⁶ Ω m² in the ab plane and 12.7 along c, with a harmonic mean of 12.6."]}, "run_times": {"this_property": ["r²SCAN single point with band energies, 3 runs (4 atoms, 588 k-points): from 5 s (bands at 100 k-points) to 7 s (bands at 320 k-points) on 4 vCPUs (AMD EPYC), summing to 18 s.", "BoltzTraP2, band interpolation and Boltzmann transport, 2 runs (4 atoms, 3 bands): 7 s (100 irreducible k-points) and 7 s (231 irreducible k-points) on 4 vCPUs (AMD EPYC).", "Together these used 2.1 vCPU-minutes."]}}